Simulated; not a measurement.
{"formula": "LaAu2GaAl4", "space_group": "P4/nmm", "property": "relaxed structure and formation energy", "method": {"name": "r²SCAN", "program": "our DFT code", "known_error": "On alloys and other crystals with few anions or none in our tests, it missed measured formation enthalpies by 0.05 eV per atom and volumes by 1.5% on average. Its competing phases and elements may have used any of our builds. Put on one zero, their energies agreed within 0.13 meV per atom in nine of ten, but about one magnetic run in fifty ended in another state."}, "notes": ["A learned potential took the relaxation's first steps, and DFT finished it. No distortion of lower symmetry was looked for, except any that an order of spins or orbitals brings, so the crystal may be unstable against one.", "The values with spin–orbit coupling rest on a further run, with no atom moved. All the others leave it out. In our tests on six compounds, our DFT code and VASP differed by 0.01 eV per atom on average in the coupling's effect on the formation energy.", "The hull is built from a list of measured and predicted phases of these elements, in the same method. Most of those were relaxed by a learned potential and then loosely by DFT, which in a few left the potential's cell as it was.", "In our tests the cohesive energies of 22 transition metals missed by 0.4 eV per atom on average, and a compound carries its elements' errors in proportion.", "The states at the Fermi level are averaged over about 0.1 eV.", "A label such as Au1 counts that element's sites, in the structure's order.", "The formation energy is relative to double hcp La, fcc Au, α-Ga and fcc Al.", "Our list of phases has no other structure of this formula, so none was compared."], "values": {"formation_energy_eV_per_atom": -0.668, "energy_above_hull_meV_per_atom": 0, "cohesive_energy_eV_per_atom": 4.17, "band_gap_eV": 0.0, "states_at_fermi_level_per_eV_per_atom": 0.24, "unenhanced_sommerfeld_coefficient_mJ_per_K2_per_mol_of_atoms": 0.56, "density_g_per_cm3": 7.52, "volume_Å3_per_atom": 19.61, "magnetic_order": "none", "formation_energy_with_spin_orbit_eV_per_atom": -0.697, "band_gap_with_spin_orbit_eV": 0.0, "states_at_fermi_level_with_spin_orbit_per_eV_per_atom": 0.24, "dimensions_of_bonding": 3, "is_polar": false, "nearest_neighbours_Å": {"Au–Ga": 2.54, "Au–Al": 2.57, "La–Ga": 3.3}, "neighbours": {"La": "4 Ga at 3.30 Å, 4 Au at 3.33 Å and 8 Al at 3.48 Å", "Au1": "8 Al at 2.61 Å [cube]", "Au2": "1 Ga at 2.54 Å, 4 Al at 2.57 Å and 4 La at 3.33 Å", "Ga": "1 Au at 2.54 Å, 4 Al at 2.65 Å and 4 La at 3.30 Å", "Al": "3 Au (1 at 2.57 and 2 at 2.61 Å), 1 Ga at 2.65 Å, 5 Al (1 at 2.91, 2 at 3.03 and 2 at 3.10 Å) and 2 La at 3.48 Å"}, "lowest_mixture_of_other_formulas": [{"formula": "LaAu4GaAl8", "space_group": "I4/mmm", "share_of_atoms": 0.583, "formation_energy_eV_per_atom": -0.589, "structure_is_by_analogy": true}, {"formula": "LaAuAl3", "space_group": "I4mm", "share_of_atoms": 0.208, "formation_energy_eV_per_atom": -0.721, "structure_is_from": "the Materials Project"}, {"formula": "LaAuGa2Al", "space_group": "Imm2", "share_of_atoms": 0.208, "formation_energy_eV_per_atom": -0.749, "structure_is_from": "Alexandria"}], "energy_above_that_mixture_meV_per_atom": -18}, "structure": {"origin_choice": 2, "cell": {"a": 6.125, "c": 8.363}, "sites": [["La", "2a", 0.75, 0.25, 0], ["Au", "2b", 0.75, 0.25, 0.5], ["Au", "2c", 0.25, 0.25, 0.1557], ["Ga", "2c", 0.25, 0.25, 0.8515], ["Al", "8j", 0.0028, 0.0028, 0.3262]], "relaxed_in": "r²SCAN", "before_relaxation": {"source": "a guess, made by putting other elements into another crystal's structure, and relaxing or resizing it with learned potentials", "space_group": "P4/nmm", "origin_choice": 2, "cell": {"a": 6.156, "c": 8.328}, "sites": [["La", "2a", 0.75, 0.25, 0], ["Au", "2b", 0.75, 0.25, 0.5], ["Au", "2c", 0.25, 0.25, 0.1595], ["Ga", "2c", 0.25, 0.25, 0.8557], ["Al", "8j", 0.0011, 0.0011, 0.3248]]}}, "notes_on_the_results": {"notes": ["The relaxed crystal is itself among the listed phases, one built by analogy with a form of LaAu₂Al₄Si.", "No lower state came from starting with parallel spins.", "Its electrons could fill whole bands, but these overlap the next by at least 1.12 eV."]}, "run_times": {"relaxation_and_ground_state": ["The learned potential PET-MAD, first guess at the structure, which DFT may not use (16 atoms): 15 s on 4 vCPUs (AMD EPYC).", "Our DFT code, r²SCAN single point, 5 runs (16 atoms): from 11 s (96 k-points, light settings) to 20 s (256 k-points) on 4 vCPUs (AMD EPYC), summing to 85 s.", "Our DFT code, r²SCAN relaxation (16 atoms, 108 k-points, 5 steps): 11 s on 16 vCPUs (AMD EPYC).", "Our DFT code, r²SCAN single point with band energies (16 atoms, 150 k-points, bands at 88 k-points): 13 s on 16 vCPUs (AMD EPYC).", "Our DFT code, r²SCAN single point with density of states (16 atoms, 64 k-points, 512-point k-mesh for the density of states): 11 s on 16 vCPUs (AMD EPYC).", "Our DFT code, r²SCAN+SOC single point with density of states (16 atoms, 64 k-points, 512-point k-mesh for the density of states): 38 s on 16 vCPUs (AMD EPYC).", "Together these used 26 vCPU-minutes."]}}